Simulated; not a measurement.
{"formula": "Co3Au2Ga8", "space_group": "Cmmm", "property": "Bader charges", "method": {"name": "r²SCAN, with Bader's analysis of the density", "program": "our DFT code", "known_error": "In our tests on over 100 crystals, our DFT code's and VASP's mean charges of an element differed by 0.01 e in the median, and by about 0.3 e at most, in perchlorates, where our DFT code's match a calculation with all the electrons."}, "notes": ["Sites are numbered by element in the order of the structure's list, and are given only where an element's atoms differ by 0.05 e or more.", "A Bader charge is not an oxidation state: in a salt it's usually smaller, and in an alloy it also counts how the atoms share the space.", "Our own script averages the atoms' charges, and gives any maximum of the density on a bond between two like atoms of a non-metal or metalloid to those atoms.", "Electrons between the atoms, as in an electride, count as an atom's unless the density has a maximum there.", "The values leave out spin–orbit coupling.", "The remaining notes are on the crystal's structure and ground state.", "r²SCAN puts the magnetic metals Cr, Fe and Co too low in energy beside many of their compounds, so one that has been made can seem unstable, most of all where that element is among its competing phases.", "r²SCAN can give a metal moments that are too large, or that the real one lacks, and can choose the wrong order."], "values": {"mean_charges_e": {"Co": -0.44, "Au": -0.97, "Ga": 0.41}, "charges_of_unlike_sites_e": {"Co1": -0.15, "Co2": -0.58}, "mean_basin_volumes_Å3": {"Co": 12.8, "Au": 24.2, "Ga": 14.3}}, "structure": {"cell": {"a": 7.969, "b": 12.633, "c": 4.003}, "sites": [["Co", "2a", 0, 0, 0], ["Co", "4h", 0.24, 0, 0.5], ["Au", "4i", 0, 0.2518, 0], ["Ga", "4j", 0, 0.1176, 0.5], ["Ga", "4j", 0, 0.3959, 0.5], ["Ga", "8p", 0.241, 0.391, 0]], "relaxed_in": "r²SCAN", "starting_structure": "a calculated one from the Alexandria database"}, "ground_state": {"method": "r²SCAN", "program": "our DFT code", "energy_above_hull_meV_per_atom": 40, "magnetic_order": "antiferromagnetic"}, "run_times": {"this_property": ["Our DFT code, r²SCAN single point with Bader charges (26 atoms, 270 k-points, spin-polarised): 2.6 min on 16 vCPUs (AMD EPYC)."]}}